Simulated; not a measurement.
{"formula": "Ti2FePd9", "space_group": "P4/mmm", "property": "Bader charges", "method": {"name": "r²SCAN, with Bader's analysis of the density", "program": "our DFT code", "known_error": "In our tests on over 100 crystals, our DFT code's and VASP's mean charges of an element differed by 0.01 e in the median, and by about 0.3 e at most, in perchlorates, where our DFT code's match a calculation with all the electrons."}, "notes": ["Sites are numbered by element in the order of the structure's list, and are given only where an element's atoms differ by 0.05 e or more.", "A Bader charge is not an oxidation state: in a salt it's usually smaller, and in an alloy it also counts how the atoms share the space.", "Our own script averages the atoms' charges, and gives any maximum of the density on a bond between two like atoms of a non-metal or metalloid to those atoms.", "Electrons between the atoms, as in an electride, count as an atom's unless the density has a maximum there.", "The remaining notes are on the crystal's structure and ground state.", "r²SCAN can give a metal moments that are too large, or that the real one lacks, and can choose the wrong order."], "values": {"mean_charges_e": {"Ti": 1.59, "Fe": 0.83, "Pd": -0.45}, "charges_of_unlike_sites_e": {"Pd1": -0.32, "Pd2": -0.5, "Pd3": -0.5, "Pd4": -0.42}, "mean_basin_volumes_Å3": {"Ti": 9.5, "Fe": 11.1, "Pd": 16.2}}, "structure": {"cell": {"a": 3.882, "c": 11.663}, "sites": [["Ti", "2g", 0, 0, 0.3292], ["Fe", "1a", 0, 0, 0], ["Pd", "1c", 0.5, 0.5, 0], ["Pd", "2e", 0, 0.5, 0.5], ["Pd", "2h", 0.5, 0.5, 0.334], ["Pd", "4i", 0, 0.5, 0.1678]], "relaxed_in": "r²SCAN", "starting_structure": "a calculated one from the Alexandria database"}, "ground_state": {"method": "r²SCAN", "program": "our DFT code", "energy_above_hull_meV_per_atom": 0, "magnetic_order": "antiferromagnetic"}, "run_times": {"this_property": ["Our DFT code, r²SCAN single point with Bader charges (24 atoms, 320 k-points, spin-polarised): 91 s on 16 vCPUs (AMD EPYC)."]}}